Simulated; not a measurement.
{"formula": "BaZn2(AsO4)2", "space_group": "P2_1/c", "property": "point defect", "of": {"defect": "Zn on Ba's site"}, "method": {"name": "HSE06 supercell at one k-point, with the atoms held where r²SCAN left them after a search in PBEsol, and corrected for its size", "program": "VASP 6.6.1, with our DFT code for the band gap and the permittivities, and pydefect 0.10.1 for the correction", "known_error": "This sort of defect wasn't checked systematically, but donors' levels deeper than 0.1 eV were 0.3 eV from measured ones on average, and anion vacancies' 0.5 eV; it binds localised holes less deeply than our study in r²SCAN, by up to 2 eV in the widest gaps."}, "notes": ["Charges from +2 to −2 were calculated, in a supercell of 104 atoms whose images lie 12.7 Å apart. There, at one mean-value k-point, away from Γ, VASP relaxed 21 defect structures with PBEsol, and then, with r²SCAN, the best at each charge that the defect held. A relaxation stops, often at its first step in the second functional, once it is predicted to gain under 4 meV more in the first or 8 meV in the second, and that gain is counted. One that runs out of steps may have up to 50 meV left. The size correction (after Kumagai and Oba) uses a static permittivity of 7.2 to 7.5 by axis.", "An electron that might trap itself beside it wasn't sought.", "The remaining notes are on the crystal's structure and ground state.", "The gap in r²SCAN is typically 20 to 30% too narrow, by our tests."], "caution": "Some of these results are doubtful; see the notes after them.", "values": {"stable_charges": null, "transition_levels": null}, "structure": {"cell": {"a": 8.831, "b": 10.027, "c": 9.405, "beta": 91.41}, "sites": [["Ba", "4e", 0.2491, 0.0855, 0.1097], ["Zn", "4e", 0.0804, 0.6857, 0.0568], ["Zn", "4e", 0.4291, 0.0758, 0.7194], ["As", "4e", 0.0598, 0.0861, 0.7431], ["As", "4e", 0.4476, 0.7007, 0.067], ["O", "4e", 0.0093, 0.0638, 0.3076], ["O", "4e", 0.06, 0.1958, 0.6081], ["O", "4e", 0.0547, 0.6308, 0.6226], ["O", "4e", 0.2364, 0.08, 0.8174], ["O", "4e", 0.282, 0.6424, 0.0018], ["O", "4e", 0.4195, 0.1942, 0.5594], ["O", "4e", 0.4383, 0.6381, 0.6206], ["O", "4e", 0.4903, 0.1032, 0.2959]], "relaxed_in": "r²SCAN", "starting_structure": "a measured one from the Crystallography Open Database"}, "ground_state": {"method": "r²SCAN", "program": "our DFT code", "energy_above_hull_meV_per_atom": 0, "magnetic_order": "none"}, "notes_on_the_results": {"notes": ["VASP then ran HSE06 on five of the defect's structures and on the perfect cell, with the atoms held. Those are the states that were stable in r²SCAN or might become so, and the hybrid hasn't tested any other charge. The valence-band top is the perfect cell's highest level, moved by r²SCAN's step from its k-point to the true top, and the gap of 5.2 eV is HSE06's by our DFT code.", "Its levels in HSE06 aren't settled, since the study in r²SCAN, with self-interaction taken out, traps a hole on it, and the hybrid binds it less than that study does, and by under 0.6 eV if at all, on a structure from that study.", "Counting from the valence-band top, the study from r²SCAN's energies, in the same gap, has (+1/0) at 1.29 eV; (0/−1) at 4.74 eV. That study's energy at a charge of +1 isn't plain r²SCAN's, whose self-interaction tends to spread a carrier. The trapped hole's energy is taken from its orbital, as calculated in the same structure without that carrier.", "These further numbers aren't settled. By HSE06's own states, at +2, +1, 0, −1 and −2, (+2/+1) lies 0.43 eV above the valence-band top, (+1/0) lies 0.56 eV above the valence-band top and (0/−1) lies 0.31 eV below the conduction-band bottom."]}, "run_times": {"this_property": ["Our DFT code, r²SCAN single point (52 atoms, 16 k-points): 13 s on 16 vCPUs (AMD EPYC).", "Our DFT code, HSE06 single point (52 atoms, 8 k-points): 4.2 min on 32 vCPUs (AMD EPYC).", "Our DFT code, r²SCAN single point with band energies (52 atoms, 24 k-points, bands at 4 k-points): 19 s on 16 vCPUs (AMD EPYC).", "Our DFT code, r²SCAN DFPT Γ-point phonons, permittivity and Born charges with their ground state (52 atoms, 16 k-points, further k-points of its own for the field's response): 4.8 min on 16 vCPUs (AMD EPYC).", "pydefect, finite-size charge corrections, 33 runs: 1 to 7 s each on 4 vCPUs (AMD EPYC), summing to 78 s.", "Its runs, timed or not, include those on the perfect crystal, and the semilocal search for the defect's structures."]}}